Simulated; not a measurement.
{"formula": "LiNO3", "space_group": "R-3c", "property": "the cohesive energy", "method": {"name": "diffusion Monte Carlo on cohesion, starting from the crystal as relaxed in r²SCAN", "program": "QMCPACK 4.4.0; Quantum ESPRESSO 7.5", "as_run": ["QMCPACK calculated the energy by diffusion Monte Carlo, with the nodes of LDA's orbitals, for the structure that r²SCAN relaxed, and moved no atom."], "by_quantity": ["cohesive energy: diffusion Monte Carlo"], "in_general": "Fixed-node diffusion Monte Carlo on LDA's orbitals with ccECP pseudopotentials, extrapolated from two supercells and two time steps, without vibrations or spin–orbit coupling. In our tests this set-up missed twelve simple crystals' measurements without zero-point energy (Goldzak et al., 2022) by 0.05 eV per atom on average and 0.12 at most. r²SCAN's average was 0.06. This set-up missed some compounds of Ti or later groups' metals by up to 0.8. Quantum ESPRESSO gives the crystal's orbitals and size corrections, and QMCPACK its energy. The free atoms are QMCPACK's on PySCF's orbitals, or PySCF's alone for H, Li, Be, Na and Mg. Our own scripts extrapolate the energies.", "caveats": ["The error is that of the walks' statistics and of the extrapolation from two supercells to an endless crystal, with an allowance for the fixed nodes and the pseudopotentials. That allowance, 0.06 eV per atom, mostly cancels between two forms of one formula. But a run scatters by about 0.02, or about its statistical error where that is larger, and such scatter doesn't cancel."]}, "notes": ["QMCPACK calculated the energy by diffusion Monte Carlo, with the nodes of LDA's orbitals, for the structure that r²SCAN relaxed, and moved no atom.", "The error is that of the walks' statistics and of the extrapolation from two supercells to an endless crystal, with an allowance for the fixed nodes and the pseudopotentials. That allowance, 0.06 eV per atom, mostly cancels between two forms of one formula. But a run scatters by about 0.02, or about its statistical error where that is larger, and such scatter doesn't cancel. The statistical error is a chosen aim, which longer walks would lower."], "caution": "Some of these results are doubtful; see the notes after them.", "values": {"cohesive_energy_by_diffusion_Monte_Carlo_in_eV_per_atom": 3.82, "correction_by_diffusion_Monte_Carlo_to_the_cohesive_energy_in_eV_per_atom": null}, "structure": {"cell": {"a": 4.676, "c": 14.959}, "sites": [["Li", "6b", 0, 0, 0], ["N", "6a", 0, 0, 0.25], ["O", "18e", 0.2675, 0, 0.25]], "relaxed_in": "r²SCAN", "starting_structure": "a calculated one from the Materials Project"}, "notes_on_the_results": {"notes": ["Cohesive energy by diffusion Monte Carlo: 3.82 ± 0.07 eV per atom, from free atoms with the same pseudopotentials, without zero-point motion.", "r²SCAN itself gives 4.01 eV per atom. The difference, −0.19, doesn't count as a correction, since this set-up may have a larger error for such a compound.", "The walks were in supercells of 10 and 60 atoms at a time step of 0.025 Ha⁻¹, and in the smaller at 0.05 too. Their cohesive energies were first corrected in LDA, by −0.031 and −0.001 eV per atom for their k-points, and by −0.693 and −0.116 for their size, after Kwee, Zhang and Krakauer (2008). The extrapolation to an endless crystal then changes the larger's by +0.023, and that to no time step by −0.055. The walks' statistics alone give an error of 0.017. This set-up makes bonds among N, O and F atoms too weak, so the cohesive energy of LiNO₃ may be up to 0.14 eV per atom too low, beyond its error."], "on_the_method": {"caveats": ["This set-up makes bonds among N, O and F atoms too weak, so the cohesive energy of LiNO₃ may be up to 0.14 eV per atom too low, beyond its error."], "uncertainty_of_the_calculation": {"cohesive energy": "0.07 eV per atom"}}}, "run_times": {"this_calculation": ["Quantum ESPRESSO, LDA ground states without and with the KZK finite-size correction (10 atoms, 144 k-points, 420 Ry cutoff): 1.8 min on 16 vCPUs (AMD EPYC)."]}}